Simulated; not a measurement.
{"formula": "Na2Cu(SO4)2·6H2O", "space_group": "P2_1/c", "property": "refractive index and optical absorption", "method": {"name": "r²SCAN by independent particles, moved to HSE06's gap, without excitons, local fields, phonons or spin–orbit coupling", "program": "dft", "known_error": "We have no test on magnets, and in our tests on 54 other crystals with direct gaps over 1.2 eV, it missed the refractive index measured below the gap by 3% on average."}, "notes": ["The onsets share the error of HSE06's gap. In our tests on nine magnetic oxides of copper, HSE06's gap was always wider than the measured one, by 1.4 eV on average.", "The remaining notes are on the crystal's structure and ground state.", "r²SCAN can choose the wrong magnetic order, or give one to a crystal that really has none."], "caution": "Some of these results are doubtful; see the notes after them.", "structure": {"cell": {"a": 5.815, "b": 12.232, "c": 8.727, "beta": 105.58}, "sites": [["Na", "4e", 0.3515, 0.1398, 0.662], ["Cu", "2a", 0, 0, 0], ["H", "4e", 0.0571, 0.2068, 0.8672], ["H", "4e", 0.0686, 0.6297, 0.7698], ["H", "4e", 0.0995, 0.1068, 0.2676], ["H", "4e", 0.3197, 0.646, 0.5405], ["H", "4e", 0.336, 0.074, 0.2228], ["H", "4e", 0.3346, 0.5649, 0.3981], ["S", "4e", 0.2635, 0.64, 0.0868], ["O", "4e", 0.0017, 0.6514, 0.0666], ["O", "4e", 0.0757, 0.1365, 0.8193], ["O", "4e", 0.1686, 0.0963, 0.1776], ["O", "4e", 0.31, 0.6115, 0.9341], ["O", "4e", 0.3024, 0.569, 0.5031], ["O", "4e", 0.3584, 0.5521, 0.2057], ["O", "4e", 0.3855, 0.7435, 0.1488]], "relaxed_in": "r²SCAN", "starting_structure": "a calculated one from the Materials Project"}, "values": {"refractive_index_at_long_wavelengths": 1.47, "electronic_permittivity": 2.16, "refractive_index_at_589_nm": 1.48, "refractive_index_at_589_nm_by_polarisation": {"along b": 1.47, "at 4° from a": 1.47, "nearly perpendicular to the ab plane": 1.48}, "birefringence_at_long_wavelengths": 0.016, "birefringence_at_589_nm": 0.016, "abbe_number": 96, "onset_of_direct_absorption_at_1_per_μm_eV": 5.95, "onset_above_band_gap_eV": 1.23, "onset_of_direct_absorption_at_10_per_μm_eV": 7.6, "direct_absorption_at_589_nm_per_μm": 0, "efficiency_of_an_ideal_solar_cell_0.5_μm_thick_by_direct_absorption_percent": 0.0}, "ground_state": {"method": "r²SCAN", "program": "dft", "energy_above_hull_meV_per_atom": 5, "magnetic_order": "ferromagnetic", "kind_of_order_is_decided_in_this_method": false}, "notes_on_the_results": {"notes": ["Every transition is moved up by 3.07 eV, which makes the least direct gap 4.72 eV, as in HSE06. That is also its band gap.", "The transition across r²SCAN's least direct gap, at Γ, is forbidden or nearly so: its Kane energy 2|p|²/m is under 0.01 eV. No transition at that point up to 3.0 eV higher has a mean Kane energy of 1 eV.", "Direct absorption that is under 1 per μm, but can still matter in a thick piece, begins at the least direct gap of 4.72 eV.", "Some polarisation reaches 1 per μm at 4.74 eV, but from 4.78 to 5.78 eV none does, and only at 5.98 eV do they all. The first polarisation lies along b and the last along b, 0° apart. In between, the strongest absorption falls back to 0.00 per μm, at 4.94 eV.", "Up to 12 eV, the mean ε₂, smoothed by 0.1 eV, has peaks of 0.13 at 6.1 eV, 0.29 at 7.7 eV and 0.52 at 10.1 eV.", "The shift exceeds the gap that it corrects, so the strength of the absorption near the edge is uncertain. Where that absorption is strong, the index is uncertain too, even at long wavelengths. In a magnet one shift for all transitions is crude, and those within an ion's own shell, which colour many such crystals, are missing.", "A weaker band lies below the main absorption, and the onset at 1 per μm may be either's.", "The remaining notes are on the crystal's structure and ground state.", "The crystal's relaxation moved far from the starting structure.", "The magnetic order is undecided, since the lowest states are too close to rank with confidence.", "Without a U, the gap in r²SCAN of a compound with moments on an open d shell can be several times too narrow."]}, "run_times": {"this_property": ["HSE06 single point with band energies (62 atoms, 12 k-points, bands at 6 k-points, spin-polarised): 65 s on 32 vCPUs (Intel Xeon).", "r²SCAN single point with independent-particle optics (62 atoms, 84 k-points, 293 bands, k·p interpolation between the k-points, spin-polarised): 4.7 min on 16 vCPUs (Intel Xeon).", "r²SCAN single point with independent-particle optics (62 atoms, 84 k-points, 1 k-point for the optics, 80 empty bands, spin-polarised): 97 s on 16 vCPUs (AMD EPYC).", "Together these used 2.3 vCPU-hours."]}}